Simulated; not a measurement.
{"formula": "Li2NpMo2O10", "space_group": "P-1", "property": "magnetic ground state among collinear orders", "method": {"name": "r²SCAN", "program": "dft", "known_error": "On compounds of Ce, Yb and the actinides in our tests, it told rightly whether a magnet has a net moment or is an antiferromagnet in 29 of 41, and gave moments to 30 of 43 that have no magnetic order."}, "notes": ["The moments are spins alone, and a site's is that within a sphere whose radius is about 0.4 of its atom's shortest bond.", "A label such as O5 counts that element's sites, in the structure's order.", "The values with spin–orbit coupling rest on a further run, with no atom moved and the spins started along c. All the others leave it out. A small change in an actinide's spin doesn't show that the coupling matters little.", "A partly filled 5f shell has several states in r²SCAN, and a calculation can end in one that is up to 0.1 eV per atom above the lowest, with another gap and another ranking of the magnetic orders.", "The moments on neptunium are the spins alone, without the orbital moment, which opposes the spin and is usually as large or larger. The real moments on neptunium, and their order, may be quite different, or they may vanish.", "r²SCAN puts the filled 5f levels of neptunium too high and the empty ones too low, so the real gap may be much wider than r²SCAN's, as it was by 1.5 to 2 eV in our tests of three dioxides.", "With spin–orbit coupling a gap in r²SCAN is usually too narrow, so it needn't be nearer the real one than the gap without."], "caution": "Some of these results are doubtful; see the notes after them.", "values": {"magnetic_order": "ferromagnetic", "kind_of_order_is_decided_in_this_method": false, "net_moment_μB_per_formula_unit": 1.0, "magnetisation_T": 0.052, "site_moments_μB": {"Np": 0.8, "O5": -0.04}, "with_spin_orbit": {"sizes_of_spin_moments_μB": {"Np": 0.74}, "net_spin_moment_μB_per_formula_unit": 0.93}, "without_it_on_the_same_k_points": {"sizes_of_spin_moments_μB": {"Np": 0.8}, "net_spin_moment_μB_per_formula_unit": 1.0}}, "structure": {"cell": {"a": 5.374, "b": 5.77, "c": 8.221, "alpha": 107.88, "beta": 100.66, "gamma": 104.46}, "sites": [["Li", "2i", 0.475, 0.2144, 0.4269], ["Np", "1a", 0, 0, 0], ["Mo", "2i", 0.0813, 0.3454, 0.6961], ["O", "2i", 0.0194, 0.6243, 0.8246], ["O", "2i", 0.2109, 0.2056, 0.8457], ["O", "2i", 0.2212, 0.875, 0.4559], ["O", "2i", 0.3058, 0.4352, 0.5803], ["O", "2i", 0.307, 0.0564, 0.1567]], "relaxed_in": "r²SCAN", "starting_structure": "a guess, made by putting other elements into another crystal's structure, and relaxing or resizing it with learned potentials"}, "ground_state": {"method": "r²SCAN", "program": "dft", "energy_above_hull_meV_per_atom": 0}, "notes_on_the_results": {"notes": ["The lowest orders that were compared lie within 1 meV per magnetic atom of each other, so in this method the crystal would order only below about 10 K, if at all, unless other pairs of spins couple more strongly.", "The magnetic order is undecided, since the lowest states are too close to rank with confidence. One of them has opposed spins and no net moment, and the values are for another.", "This is the lowest state found from nine collinear starts. With the full k-points, and relaxed only where that promised a gain, the best other state, in which the share of Np–Np pairs that are opposed is none at 5.37 Å, all at 5.77 Å and none at 8.22 Å, lies within 0.1 meV per Np of it. The gap depends on the order: in r²SCAN and on the same k-points, another state, with opposed spins and no net moment, has a gap that is 0.09 eV wider."]}}